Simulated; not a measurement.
{"material": "amorphous As₁₉Se₆₇Te₁₄", "family": "selector and phase-change alloys", "design": {"base": "Se", "second": "Te", "second_percent": 14, "third": "As", "third_percent": 19, "fourth": null, "fourth_percent": 0}, "nominal_atomic_percent": {"As": 19.0, "Se": 67.0, "Te": 14.0}, "method": "A learned potential (a NEP) cooled 6 melts of about 100 atoms (starting temperature 1200 K) at 0.7 K/ps, under 0.3 GPa, and another, PET-MAD, annealed them. r²SCAN+rVV10 then relaxed each glass's atoms and volume at 0 K. The melts were cooled under a load, which was chosen to bring six trial glasses near their measured densities. So fast a quench leaves more disorder than a real glass has, and the composition may really crystallise or unmix. The cells were relaxed in r²SCAN+rVV10 at one k-point, without spin, first by VASP and then more tightly by our DFT code, which moved a cell's atoms by up to 1.59 Å. The density, the neighbours, the spectrum and HSE06's levels are our DFT code's, of the cells as it left them. The moduli, the formation energy and any dielectric constant are VASP's, of the cells as VASP had left them. A cell counts as relaxed if no force is over 0.15 eV/Å. A learned potential proposes how the ions follow a strain or a field, and directions in which it slides are pinned. That can leave one cell's modulus a fifth too high. The moduli are Voigt's averages, an upper bound. Neighbours are counted within 0.4 Å of the sum of their covalent radii but not across four-membered rings, and their means are over the atoms. The mean bond length averages each kind of bond's median. The formation energy is from the elements' crystals and molecules, whose runs had their own cutoff and k-meshes, with no correction. The electrons' responses are plain r²SCAN's. The spectrum is our DFT code's, of independent electrons on a 2×2×2 mesh, with the empty bands raised by HSE06's shift. Tauc's line is fitted where α is 100,000 to 400,000 per cm. The index is at 1550 nm, from that spectrum alone. The index leaves out the defects' absorption, below the Tauc gap or under 0.25 eV in r²SCAN. From that cut up to the foot of the range of Tauc's fit, or to 0.2 eV above the cut if that is higher, ε₂ is capped by a curve of Tauc's form, (1 − cut/E)², which is scaled to meet the spectrum there, so that ε₂ falls to zero with no step. That shape is a choice. The index's standard error holds the cut and the cap still. A nearly gapless cell's index can be a fifth from the others'. In plain r²SCAN the mean gap of the cells is 0.63 eV at Γ, but 0.49 eV on the spectrum's mesh, so a gap at Γ can overstate a cell's band gap.", "check_against_measurements": {"summary": "Against measurements on chalcogenide films and glasses, this method's mean error, and its root-mean-square error in a change, were: density 3% low and 4% (32 cases, and 1 with no value); Young's modulus 14% low and 20% (32 cases); index 7% high and 11% (18 cases); dielectric constant κ 4% high and 24% (8 cases, and 2 with no value); Tauc gap 22% low and 29% (27 cases). Over amorphous materials of all sorts, they were 1% high and 2% for 50 bond lengths, and 1% high and 13% for 53 coordination numbers. Between like materials the Tauc gap did no better than predicting no change. There were too few cases to judge dielectric constant κ. No formation energy or thermal conductivity was compared. The check didn't have the cap on the spectrum, or our DFT code's relaxation, spectra and levels, so the errors with those are untested.", "properties": {"density": {"bar": "met", "least_change_taken_as_resolved": "10%"}, "Young's modulus": {"bar": "missed, with an error in a change of 20%, against a bar of 13% and 44% for predicting no change", "least_change_taken_as_resolved": "22%"}, "refractive index": {"bar": "missed, with an error in a change of 11%, against a bar of 3.5% and 22% for predicting no change", "least_change_taken_as_resolved": "13%"}, "mean bond length": {"bar": "missed, with an error in a change of 2.7% among films, against a bar of 2% and 22% for predicting no change", "least_change_taken_as_resolved": "4%"}, "mean coordination number": {"bar": "missed, with an error in a change of 13% (15% among films), against a bar of 10% and 69% for predicting no change", "least_change_taken_as_resolved": "17%"}}, "failed": {"Tauc gap, between like materials": "an error in a change of 29%, against a bar of 9% and 24% for predicting no change"}}, "density_g_per_cm3": {"mean": 4.522, "standard_error": 0.03, "cells": 6}, "youngs_modulus_gpa": null, "refractive_index": {"mean": 2.988, "standard_error": 0.013, "cells": 6}, "tauc_gap_ev": {"mean": 1.25, "standard_error": 0.025, "cells": 6}, "mean_coordination": {"mean": 2.233, "standard_error": 0.007, "cells": 6}, "mean_bond_length_angstrom": {"mean": 2.458, "standard_error": 0.001, "cells": 6}, "formation_energy_ev_per_atom": {"mean": 0.041, "standard_error": 0.003, "cells": 6}, "reuss_lower_bound_on_youngs_modulus_gpa": null, "neighbours": {"As": {"Se": {"number": 2.904, "median_distance_angstrom": 2.424}, "Te": {"number": 0.114, "median_distance_angstrom": 2.674}}, "Se": {"As": {"number": 0.823, "median_distance_angstrom": 2.424}, "Se": {"number": 0.756, "median_distance_angstrom": 2.355}, "Te": {"number": 0.405, "median_distance_angstrom": 2.576}}, "Te": {"As": {"number": 0.155, "median_distance_angstrom": 2.674}, "Se": {"number": 1.94, "median_distance_angstrom": 2.576}, "Te": {"number": 0.262, "median_distance_angstrom": 2.901}}}, "spectrum": {"note": "Near and below the gap it includes the defect states that so fast a quench leaves. There one cell's transition can dominate, and so coarse a mesh can exaggerate it. Points that those lowest transitions dominate are left out.", "photon_energy_ev": [0.2, 1.2, 1.7, 2.2, 2.7, 3.2, 3.7, 4.2], "epsilon_2": [0.0, 0.953, 2.259, 5.844, 8.633, 9.854, 9.912, 9.133]}, "each_cells_hse06_gap_between_levels_at_gamma_ev": [0.387, 0.694, 0.405, 1.429, 1.155, 1.467], "hse06_shift_of_the_spectrum_ev": 0.43, "each_cells_refractive_index": [2.999, 2.969, 3.02, 3.015, 2.991, 2.934], "notes_on_the_results": {"why_null": "Values of youngs_modulus_gpa and reuss_lower_bound_on_youngs_modulus_gpa that aren't known to be sound are left out.", "remarks": ["Cell 1 gave no response to a field. As VASP had left it, its gap in r²SCAN is under 0.25 eV, which is too narrow for a finite field.", "Cell 2 gave no response to a field. As VASP had left it, its gap in r²SCAN is under 0.25 eV on the spectrum's finer mesh, which is too narrow for a finite field, and its response is left out.", "Cell 3 gave no response to a field. As VASP had left it, its gap in r²SCAN is under 0.25 eV, which is too narrow for a finite field.", "HSE06's highest filled and lowest empty levels at Γ may be a defect's.", "HSE06's shift is how much further apart it puts the six levels on each side of the gap, on average, than r²SCAN does.", "Tauc's line is fitted to the cells' mean r²SCAN spectrum of independent electrons, raised by HSE06's shift, where α is 100,000 to 400,000 cm⁻¹.", "The cells that have a spectrum have a mean density of 4.522 g/cm³.", "The index depends on the place and the shape of its cut. With a linear ramp from 0.2 eV below the cut to 0.2 eV above it, in place of the cap, it would be 3.021."]}, "run_times": ["melt and quench on a learned NEP in LAMMPS, and an anneal on PET-MAD-S 1.6, 6 runs (97 to 103 atoms): 1,052 to 1,222 s each on 4 vCPUs (AMD EPYC).", "r²SCAN+rVV10 relaxation in our DFT code, 6 runs (97 to 103 atoms): 114 to 410 s each on 8 vCPUs (AMD EPYC).", "r²SCAN optical spectrum and HSE06 levels in our DFT code, 6 runs (97 to 103 atoms): 122 to 239 s each on 16 vCPUs (AMD EPYC, Intel Xeon)."]}